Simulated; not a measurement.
{"formula": "RbSnBr2Cl", "space_group": "I4/mcm", "property": "orbital make-up of the electronic states", "method": {"name": "r²SCAN+rVV10, with Löwdin's projections of the states", "program": "our DFT code", "known_error": "In our tests on 61 crystals, our DFT code and VASP agreed within 0.05 eV on a centre and 1 point on a share nine times in ten, but another choice of orbitals often changes a share by 10 to 60% of itself, and typically moves a centre by 0.1 eV, or by 0.3 for an early metal's d and 0.7 for a metal's p."}, "notes": ["Our DFT code projects the states on free atoms' orbitals, made orthogonal by Löwdin's method, and our own script averages over energy, so counts and shares are approximate.", "A shell's centre is the mean energy of the middle 80% of its filled states, over all its element's atoms, and its marks are the means around their 10% and 90% points. Its count includes its share of the bonds, so a formally empty shell has one too.", "Energies are from the valence-band top, and states are counted down to −17 eV. A shell may have gaps between its marks, so its centre is a mean and needn't be a level. Weight in a distant band can pull a mark far out, and the centre too.", "The shares of the highest filled and the lowest empty state are means over any states that are degenerate with them. Those within 0.3 eV can differ, since a flatter band nearby can outweigh that state.", "The rest of the states lies in shells that aren't named, such as most elements' outer s, or in no orbital, as between the atoms. Most metals' empty p shells aren't projected on, so their neighbours' counts and shares take in part of that weight.", "These states are calculated without spin–orbit coupling, which would split Br 4p, Rb 4p and Sn 5p.", "The remaining notes are on the crystal's structure and ground state.", "The gap of a halide in r²SCAN+rVV10 is typically 25 to 35% too narrow, by our tests.", "With spin–orbit coupling a gap in r²SCAN+rVV10 is usually too narrow, so it needn't be nearer the real one than the gap without."], "structure": {"cell": {"a": 8, "c": 11.123}, "sites": [["Rb", "4b", 0, 0.5, 0.25], ["Sn", "4c", 0, 0, 0], ["Br", "8h", 0.1866, 0.6866, 0], ["Cl", "4a", 0, 0, 0.25]], "relaxed_in": "r²SCAN+rVV10", "starting_structure": "a calculated one, made by putting other elements into a structure from the Materials Project or the Crystallography Open Database and relaxing it with the learned potential PET-OMat"}, "values": {"filled_shells": {"Rb 4p": {"electrons_per_atom": 6.0, "centre_eV": -11.91, "lower_mark_eV": -12.0, "upper_mark_eV": -11.9}, "Sn 5s": {"electrons_per_atom": 1.9, "centre_eV": -6.26, "lower_mark_eV": -9.6, "upper_mark_eV": -1.5}, "Sn 5p": {"electrons_per_atom": 1.5, "centre_eV": null, "lower_mark_eV": null, "upper_mark_eV": -2.9}, "Br 4p": {"electrons_per_atom": 5.5, "centre_eV": -3.75, "lower_mark_eV": -5.4, "upper_mark_eV": -2.8}, "Cl 3p": {"electrons_per_atom": 5.5, "centre_eV": -4.05, "lower_mark_eV": -5.8, "upper_mark_eV": -3.1}}, "shares_within_0.3_eV_of_the_valence_band_top_percent": {"Sn 5s": 38, "Br 4p": 37, "Cl 3p": 15, "Sn 5p": 8, "the rest": 2}, "shares_within_0.3_eV_of_the_conduction_band_bottom_percent": {"Sn 5p": 80, "Br 4p": 5, "Cl 3p": 2, "the rest": 14}, "shares_of_the_highest_filled_state_percent": {"Sn 5s": 42, "Br 4p": 40, "Cl 3p": 18}, "shares_of_the_lowest_empty_state_percent": {"Sn 5p": 83, "Br 4p": 4, "Cl 3p": 1, "the rest": 12}}, "ground_state": {"method": "r²SCAN+rVV10", "program": "our DFT code", "energy_above_hull_meV_per_atom": 57, "magnetic_order": "none"}, "notes_on_the_results": {"notes": ["Part of Sn 5p lies far down, among the s bands, which pull its lower mark down to −16.1 eV, and can pull its centre too, which comes out at −6.35 eV, so neither is given as a value.", "The highest energy at which Rb 4p holds most of the states is −11.82 eV, and the next band begins 2.75 eV above that."]}, "run_times": {"this_property": ["Our DFT code, r²SCAN+rVV10 single point with density of states (10 atoms, 5×5×5 k-mesh, 10×10×10 k-mesh for the density of states): 27 s on 16 vCPUs (Intel Xeon)."]}}